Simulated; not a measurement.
{"formula": "RbNa2Fe3(P2O7)2Cl", "space_group": "C2/c", "property": "altermagnetism and spin splitting", "method": {"name": "r²SCAN+U (U = 2.5 eV on Fe)", "program": "dft", "known_error": "Its classing of a given order agreed with a second analysis for all 137 antiferromagnets in our tests, so it is as sure as the calculated order and structure."}, "notes": ["These values belong to the calculated collinear order, which may well not be the real one, and another order would have others.", "The remaining notes are on the crystal's structure and ground state.", "In our tests on oxides, the gap in r²SCAN with a U missed measured ones by 0.5 eV on average, and was about as often too wide as too narrow.", "r²SCAN+U can choose the wrong magnetic order, or give one to a crystal that really has none."], "structure": {"cell": {"a": 20.886, "b": 5.194, "c": 13.706, "beta": 119.04}, "sites": [["Rb", "4a", 0, 0, 0], ["Na", "8f", 0.2205, 0.0362, 0.1521], ["Fe", "4e", 0, 0.5579, 0.25], ["Fe", "8f", 0.1533, 0.0087, 0.8417], ["P", "8f", 0.118, 0.4859, 0.6721], ["P", "8f", 0.1585, 0.4766, 0.4925], ["O", "8f", 0.0392, 0.5008, 0.6477], ["O", "8f", 0.1072, 0.4666, 0.0487], ["O", "8f", 0.1194, 0.3728, 0.8837], ["O", "8f", 0.1511, 0.2179, 0.7081], ["O", "8f", 0.1571, 0.1861, 0.4746], ["O", "8f", 0.1684, 0.3034, 0.247], ["O", "8f", 0.2329, 0.4194, 0.0747], ["Cl", "4e", 0, 0.0363, 0.25]], "relaxed_in": "r²SCAN+U (U = 2.5 eV on Fe)", "starting_structure": "a measured one from the Crystallography Open Database"}, "values": {"is_altermagnet": false, "largest_spin_moment_within_a_sphere_μB": 3.46, "best_other_order_less_best_altermagnet_meV_per_magnetic_atom": -6.4}, "ground_state": {"method": "r²SCAN+U", "program": "dft", "energy_above_hull_meV_per_atom": 0, "magnetic_order": "antiferromagnetic"}, "notes_on_the_results": {"notes": ["In the calculated order, spins are opposed in half of the Fe1–Fe2 pairs at 3.60 Å and in half at 4.07 Å. An element's sites are numbered as they come in the structure. The real crystal's pattern can be another.", "It isn't an altermagnet, since a translation takes one spin's atoms to the other's, which makes the two spins' bands the same at every k-point. Of the orders that were searched, the best altermagnet lies 6.4 meV per Fe higher. That compares the best order of each sort on the structure and k-points of the search's rougher runs, and so leaves out what each gains by relaxing."]}}